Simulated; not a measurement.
{"formula": "Ag2TaNbO6", "space_group": "P4/mmm", "property": "electric field gradients and quadrupole couplings", "method": {"name": "r²SCAN", "program": "dft", "known_error": "In our tests on 74 crystals, 83 quadrupole couplings of various elements lay typically 10% from the measured ones, and within 25% four times in five, though small ones can be far off."}, "notes": ["The gradients are for atoms at rest. Vzz is the tensor's principal value of largest size. A coupling is the size of eQVzz/h, for the isotope's tabulated quadrupole moment Q (Stone, IAEA, INDC(NDS)-0833, 2021). A site's number counts its element's sites in the structure's order.", "Spin–orbit coupling is left out, which can move the gradients at and beside Ta. In our tests it moved some heavy elements' by next to nothing, and Bi's in Bi₂Se₃ by over half.", "The remaining notes are on the crystal's structure and ground state.", "r²SCAN puts Cu's and Ag's filled d levels too high, so such a compound's gap is typically 0.8 to 1.5 eV too narrow, and can close."], "caution": "The crystal's structure or ground state is in some doubt; see the notes after the results.", "values": {"sites": {"Ag": {"Vzz_1e21_V_per_m2": 0.0}, "Ta": {"Vzz_1e21_V_per_m2": 0.074, "asymmetry": 0.0, "isotope": "181Ta", "quadrupole_coupling_size_MHz": 5.66, "highest_NQR_line_MHz": 1.21}, "Nb": {"Vzz_1e21_V_per_m2": -0.011, "asymmetry": 0.0, "Vzz_axis": "along c (towards a neighbouring O)", "isotope": "93Nb", "quadrupole_coupling_size_MHz": 0.085, "highest_NQR_line_MHz": 0.014}, "O1": {"Vzz_1e21_V_per_m2": 0.35, "asymmetry": 0.4, "isotope": "17O", "quadrupole_coupling_size_MHz": 0.216, "highest_NQR_line_MHz": 0.063}, "O2": {"Vzz_1e21_V_per_m2": 1.03, "asymmetry": 0.14, "isotope": "17O", "quadrupole_coupling_size_MHz": 0.637, "highest_NQR_line_MHz": 0.19}, "O3": {"Vzz_1e21_V_per_m2": 0.68, "asymmetry": 0.0, "isotope": "17O", "quadrupole_coupling_size_MHz": 0.422, "highest_NQR_line_MHz": 0.126}}}, "structure": {"cell": {"a": 3.959, "c": 7.919}, "sites": [["Ag", "2g", 0, 0, 0.2511], ["Ta", "1c", 0.5, 0.5, 0], ["Nb", "1d", 0.5, 0.5, 0.5], ["O", "2e", 0, 0.5, 0.5], ["O", "2f", 0, 0.5, 0], ["O", "2h", 0.5, 0.5, 0.2499]], "relaxed_in": "r²SCAN", "starting_structure": "a calculated one from the Materials Project"}, "ground_state": {"method": "r²SCAN", "program": "dft", "energy_above_hull_meV_per_atom": 31, "magnetic_order": "none"}, "notes_on_the_results": {"notes": ["By Löwdin's projections, Nb's d orbitals hold 3.06 electrons, and dxy + dx²−y² − (dxz + dyz)/2 − dz² is 0.00, with z along the axis of Vzz. These counts move charge from anions to cations, so they compare only between sites with like neighbours, and to about 0.03 electron. A positive imbalance makes Vzz more positive, but uneven p orbitals, which aren't counted, often outweigh it.", "At Ag, Vzz is under 0.005 in size, and is counted as zero.", "The remaining notes are on the crystal's structure and ground state.", "Another structure of this formula, one from the Materials Project in space group P2_12_12, lies 21 meV per atom below the crystal."]}, "run_times": {"this_property": ["r²SCAN single point with electric field gradients (10 atoms, 294 k-points): 9 s on 4 vCPUs (AMD EPYC).", "r²SCAN single point (10 atoms, 294 k-points): 10 s on 4 vCPUs (AMD EPYC).", "Together these used 76 vCPU-seconds."]}}